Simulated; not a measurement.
{"formula": "TiPdSn", "space_group": "F-43m", "property": "second-order optical susceptibility", "method": {"name": "r²SCAN perturbation theory to third order, for the electrons at low frequency with the ions held", "program": "The DFT code, with our own scripts for the figures over directions", "known_error": "In our tests on CdTe, ZnGeP₂, GaAs and ZnO, whose gaps in r²SCAN are under 1.5 eV, the largest entries were 1.2, 1.2, 1.35 and 3.2 times those measured with infrared light (ZnO's by Zu et al., arXiv:2304.14532), and a smaller entry was far rougher."}, "notes": ["The response has local fields but no excitons, and keeps r²SCAN's own gap, which is about 0.6 eV on its k-mesh, though a mesh can miss the band edges.", "d is half of χ⁽²⁾, in Voigt's notation with x, y and z along a, b and c. Symmetry, and Kleinman's at low frequency, gives the entries that aren't listed, and all change sign in the inverted crystal.", "A powder's d is Kurtz and Perry's root mean square over orientations, which ignores phase matching. The largest d is a size, without its sign.", "A direction in square brackets is a lattice vector's.", "The values leave out spin–orbit coupling.", "The remaining notes are on the crystal's structure and ground state.", "In an intermetallic compound, boride, carbide or silicide of a transition metal, the gap in r²SCAN can be too wide as well as too narrow."], "values": {"powder_d_pm_per_V": 25.3, "largest_d_with_pump_and_harmonic_polarised_alike_pm_per_V": 34.6, "light_polarised_for_that_d": "along [111]", "d_pm_per_V": {"d14": 29.9}, "refractive_index": 4.658, "miller_ratio_pm_per_V": 0.003}, "structure": {"cell": {"a": 6.17}, "sites": [["Ti", "4a", 0, 0, 0], ["Pd", "4c", 0.25, 0.25, 0.25], ["Sn", "4b", 0.5, 0.5, 0.5]], "relaxed_in": "r²SCAN", "starting_structure": "a calculated one from the Materials Project"}, "ground_state": {"method": "r²SCAN", "program": "dft", "energy_above_hull_meV_per_atom": 0, "magnetic_order": "none"}, "notes_on_the_results": {"notes": ["Miller's ratio is the powder's d over the cube of the mean linear susceptibility. The run bounds its own numerical error at 0.05 pm/V in an entry of d."]}, "run_times": {"this_property": ["r²SCAN DFPT Raman tensors and χ⁽²⁾ with their ground state (3 atoms, 6×6×6 k-mesh, 9×9×9 k-mesh for the density and further k-points of its own for the field's response): 25 s on 16 vCPUs (AMD EPYC)."]}}